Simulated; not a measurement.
{"formula": "LaPdPtIn", "space_group": "P-6m2", "property": "plasma frequency and Fermi velocity", "method": {"name": "r²SCAN", "program": "The DFT code and BoltzTraP2 26.3.1", "known_error": "In our tests on 28 metals, its plasma frequencies missed the measured ones by 13% in the median and were mostly too high, most of all in the magnets Fe and FeSn, at 1.7 and 2.6 times the measured."}, "notes": ["BoltzTraP2 interpolated the bands from 96 irreducible k-points. The sums over the Fermi surface are at 300 K, without spin–orbit coupling. The plasma frequency is Drude's, unscreened. All electrons are taken to have one mean free path λ, which isn't calculated. Correlations that make electrons heavier are left out."], "structure": {"cell": {"a": 4.644, "c": 9.462}, "sites": [["La", "1a", 0, 0, 0], ["La", "1d", "1/3", "2/3", 0.5], ["Pd", "2g", 0, 0, 0.3331], ["Pt", "2h", "1/3", "2/3", 0.1786], ["In", "2i", "2/3", "1/3", 0.2484]], "relaxed_in": "r²SCAN", "starting_structure": "a calculated one from the Open Quantum Materials Database"}, "values": {"plasma_frequency_eV": 4.37, "rms_fermi_velocity_1e5_m_per_s": 6.09, "resistivity_times_mean_free_path_1e-16_ohm_m2": 16.7, "lowest_plasma_frequency_eV": 2.92, "highest_plasma_frequency_eV": 4.94, "resistivity_times_mean_free_path_along_best_axis_1e-16_ohm_m2": 13.3, "resistivity_times_mean_free_path_along_worst_axis_1e-16_ohm_m2": 34.0}, "ground_state": {"method": "r²SCAN", "program": "dft", "energy_above_hull_meV_per_atom": 13, "magnetic_order": "none"}, "notes_on_the_results": {"notes": ["The plasma frequency is 4.94 eV in the ab plane and 2.92 along c, with a root mean square of 4.37. On their own k-mesh, these sums have 0.44 states per eV and atom at the Fermi level.", "The resistivity times λ is 13.3 × 10⁻¹⁶ Ω m² in the ab plane and 34.0 along c, with a harmonic mean of 16.7."]}, "run_times": {"this_property": ["r²SCAN single point with band energies, 2 runs (8 atoms, 405 k-points): 20 s (bands at 42 k-points) and 24 s (bands at 96 k-points) on 4 vCPUs (AMD EPYC).", "r²SCAN single point with band energies (8 atoms, 405 k-points, bands at 320 k-points): 27 s on 16 vCPUs (AMD EPYC).", "BoltzTraP2, band interpolation and Boltzmann transport, 2 runs (8 atoms, 5 bands): 6 s (42 irreducible k-points) and 6 s (96 irreducible k-points) on 4 vCPUs (AMD EPYC).", "Together these used 11 vCPU-minutes."]}}